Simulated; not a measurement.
{"formula": "C5H4Cl2Cu3N3", "space_group": "P2_1/m", "property": "Seebeck coefficient against doping and temperature", "of": {"carriers": "electrons"}, "method": {"name": "Boltzmann equation at a constant relaxation time, on HSE06's bands with spin–orbit coupling, as our own script fitted them to its levels and r²SCAN's", "program": "The DFT code and BoltzTraP2 26.3.1", "known_error": "In our tests on 16 doped crystals with gaps under 1 eV in r²SCAN, it missed 66 measured coefficients by 20 μV/K in the median, and nine in ten by under 70. Our checks add no k-points between the lines that a note describes, so a value can occasionally be off by several times what they show, above all where many bands cross near an edge, as in a supercell."}, "notes": ["Each mass is that of one parabolic band with as many electrons and the same conductivity or Seebeck coefficient.", "While one sign of carrier conducts, the coefficient depends on how the relaxation time changes with energy, and not on its length. The second set of values has scattering in proportion to the density of states, which in doped crystals missed measurements by more, nearly always falling short, and sometimes had the wrong sign.", "The highest power factor is sought among the dopings of 10¹⁷ to 10²¹ per cm³ that give the coefficient the carriers' own sign, and leave the Fermi level within 0.5 eV of the gap.", "Doping only moves the Fermi level in the static crystal's bands, which is crude at 10²¹ per cm³. Phonon drag and polarons are left out, and whether the crystal can be so doped or so heated isn't calculated.", "The remaining notes are on the crystal's structure and ground state.", "r²SCAN binds monovalent Cu in halides too weakly against divalent Cu and the metal, by 0.3 to 0.5 eV for each Cu atom in our tests against measurement. So it makes the real CuCl, CuBr and CuI unstable, and halides with less Cu too stable.", "r²SCAN+rVV10 puts Cu's and Ag's filled d levels too high, so such a compound's gap is typically 0.6 to 1.1 eV too narrow, and can close."], "caution": "Some of these results are doubtful; see the notes after them.", "structure": {"cell": {"a": 3.521, "b": 16.795, "c": 6.963, "beta": 90.99}, "sites": [["Cu", "2e", 0.108, 0.25, 0.372], ["Cu", "4f", 0.4373, 0.1767, 0.758], ["C", "2e", 0.3449, 0.25, 0.9609], ["C", "4f", 0.3812, 0.0024, 0.8171], ["C", "4f", 0.4187, 0.5693, 0.9138], ["N", "2e", 0.2825, 0.25, 0.1271], ["N", "4f", 0.4615, 0.072, 0.9027], ["H", "4f", 0.2836, 0.0042, 0.6686], ["H", "4f", 0.355, 0.6254, 0.8435], ["Cl", "4f", 0.0923, 0.6422, 0.4621]], "relaxed_in": "r²SCAN+rVV10", "starting_structure": "a measured one from the Crystallography Open Database"}, "values": {"net_doping_per_cm3": [1e+18, 1e+19, 1e+20, 1e+21], "seebeck_coefficient_microvolt_per_K": {"300 K": [-626, -428, -235, -65], "600 K": [-697, -498, -301, -110], "900 K": [-730, -532, -334, -137]}, "seebeck_coefficient_with_scattering_by_density_of_states_microvolt_per_K": {"300 K": [-579, -381, -193, -45], "600 K": [-669, -471, -276, -104], "900 K": [-720, -521, -325, -142]}, "seebeck_coefficient_by_axis_microvolt_per_K": {"best conducting": {"300 K": [-631, -434, -240, -75], "600 K": [-707, -509, -312, -126], "900 K": [-745, -547, -349, -154]}, "second": {"300 K": [-631, -433, -238, -50], "600 K": [-685, -486, -287, -75], "900 K": [-702, -503, -304, -91]}, "third": {"300 K": [null, null, null, null], "600 K": [null, null, null, null], "900 K": [null, null, null, null]}}, "conductivity_over_relaxation_time_1e18_per_ohm_m_s": {"300 K": [0.0098, 0.098, 0.95, 7.5], "600 K": [0.0079, 0.079, 0.78, 6.5], "900 K": [0.0068, 0.067, 0.67, 5.8]}, "conductivity_over_relaxation_time_by_axis_1e18_per_ohm_m_s": {"best conducting": {"300 K": [0.018, 0.18, 1.8, 15], "600 K": [0.015, 0.15, 1.5, 14], "900 K": [0.014, 0.14, 1.4, 13]}, "second": {"300 K": [0.0093, 0.093, 0.91, 7.0], "600 K": [0.0074, 0.074, 0.72, 5.4], "900 K": [0.0057, 0.057, 0.56, 4.2]}, "third": {"300 K": [null, null, null, null], "600 K": [null, null, null, null], "900 K": [null, null, null, null]}}, "fermi_level_above_the_conduction_band_bottom_eV": {"300 K": [-0.13, -0.07, 0.0, 0.11], "600 K": [-0.31, -0.19, -0.07, 0.09], "900 K": [-0.51, -0.33, -0.15, 0.07]}, "conductivity_mass_in_electron_masses": {"300 K": [2.9, 2.9, 3.0, 3.7], "600 K": [3.5, 3.6, 3.6, 4.3], "900 K": [4.2, 4.2, 4.2, 4.9]}, "seebeck_mass_in_electron_masses": {"300 K": [2.8, 2.8, 2.8, 2.2], "600 K": [2.4, 2.4, 2.4, 2.0], "900 K": [2.1, 2.1, 2.1, 1.8]}, "highest_power_factor_over_relaxation_time_1e10_W_per_m_K2_s": {"300 K": 6.0, "600 K": 10, "900 K": 12}, "doping_at_that_power_factor_per_cm3": {"300 K": 2e+20, "600 K": 4e+20, "900 K": 6e+20}, "seebeck_coefficient_at_that_power_factor_microvolt_per_K": {"300 K": -165, "600 K": -178, "900 K": -186}, "gap_of_these_bands_eV": 2.11}, "ground_state": {"method": "r²SCAN+rVV10", "program": "dft", "energy_above_hull_meV_per_atom": 220, "magnetic_order": "none"}, "notes_on_the_results": {"notes": ["The bands are r²SCAN's, corrected by a fit to HSE06's own levels at 38 k-points. Near the edges the fit misses a point that is left out of it by about 2 meV, on average.", "The bands have a gap of 2.11 eV, against a gap of 0.90 eV in r²SCAN with spin–orbit coupling.", "The sums count the calculated bands' states within 1.2 eV of the band edges, with BoltzTraP2's limit on the Fermi function's argument (fd._FD_XMAX) set to 60. For the second set, our script finds the mean squared velocity at each energy in bins of 0.005 meV, on up to eight randomly shifted k-meshes.", "BoltzTraP2 interpolated the bands from 324 k-points that symmetry leaves distinct, and misses further points near the edges by about 1 meV. The crystal's lattice planes lie up to 16.8 Å apart, so each k-point near a band edge was put on a line of 16 across the zone, at right angles to those planes. As a check, the sums were repeated with lines of half as many, and with a Fourier series that is smoother from one line to the next, each time with other random shifts. That changes the given tables of Seebeck coefficients and conductivities by 5% or less, with a coefficient's size taken as at least 86 μV/K and at most 500. Any that it changes by over 5%, or doesn't give, is null, as is an axis's coefficient wherever its conductivity is. So is any mass or power factor that rests on one, or itself changes by over 10%, or whose best doping isn't settled.", "The values without an axis are for grains of all orientations side by side. In so low a symmetry the axes are the conductivity's principal ones, which are found anew at each doping and temperature. It can conduct under 5% as well along the third as it does at best, so the coefficient there is of little use.", "The remaining notes are on the crystal's structure and ground state.", "Its volume ends 5% smaller than in the measured structure from which it began."]}, "run_times": {"this_property": ["r²SCAN single point (34 atoms, 24 k-points): 20 s on 4 vCPUs (AMD EPYC).", "r²SCAN single point (34 atoms, 108 k-points): 17 s on 16 vCPUs (AMD EPYC).", "r²SCAN single point with band energies, 3 runs (34 atoms, 72 k-points): from 12 s (bands at 11 k-points) to 34 s (bands at 143 k-points) on 16 vCPUs (AMD EPYC), summing to 66 s.", "r²SCAN+SOC single point with band energies, 3 runs (34 atoms, 48 k-points): from 17 s (bands at 8 k-points) to 1.7 min (bands at 42 k-points) on 16 vCPUs, summing to 3.4 min.", "Gaussian-process model of a hybrid's correction to the bands, 3 runs: 1 s each on 4 vCPUs (AMD EPYC), summing to 3 s.", "HSE06+SOC single point with band energies, 5 runs (34 atoms, 15 k-points, bands at 6 k-points, light settings): 1.9 to 3.0 min each on 32 vCPUs (Intel Xeon), summing to 12 min.", "r²SCAN+SOC single point with band energies, 4 runs (34 atoms, 48 k-points): from 90 s (bands at 66 k-points) to 1.8 min (bands at 67 k-points) on 16 vCPUs (Intel Xeon), summing to 6.5 min.", "BoltzTraP2, band interpolation and Boltzmann transport, 3 runs (34 atoms, 18 bands): from 16 s (180 irreducible k-points) to 39 s (324 irreducible k-points) on 4 vCPUs (Intel Xeon), summing to 90 s.", "Together these used 9.6 vCPU-hours."]}}